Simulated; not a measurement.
{"subject": "In₂O₃ with Mo on 6.25% of the In sites (1.9×10²¹ cm⁻³)", "series": ["Dopants on 6.25% of the In sites of In₂O₃ (1.9×10²¹ cm⁻³)", "Mo on In in In₂O₃"], "host": {"name": "In₂O₃", "space_group": "Ia-3", "conventional_vectors_ang": {"a": [0.0, 0.0, -10.157], "b": [0.0, 10.157, 0.0], "c": [10.157, 0.0, 0.0]}, "about": "Its lattice was relaxed beforehand in our DFT code, with r²SCAN.", "conduction_edge_at": "Γ", "valence_edge_at": "0.19 of the way from Γ to H"}, "cell": {"about": "One neutral dopant in a periodic cell with the undoped lattice, so the dopants form an ordered array, all of them substitutional, with no pairs, clusters or compensating defects. It doesn't show whether so much can be dissolved, or how much of it would be active in a real sample. In particular, one neutral dopant can't form a negative DX centre by taking another's electron.", "formula": "In15O24Mo", "nearest_dopants_apart_ang": 8.8, "vectors_ang": [[-5.078, 5.078, 5.078], [5.078, -5.078, 5.078], [5.078, 5.078, -5.078]]}, "structure": {"method": "r²SCAN in VASP 6.6.1 (our patched build), on a k-mesh of 3×3×3, through Γ, with our own optimiser. PBEsol first relaxed 14 starts with no symmetry in a cell of 80 atoms: the dopant on each of the 2 distinct sites, and on the best one or two, with its neighbours moved out or in, with a bond broken in either of two ways, and shaken. r²SCAN then relaxed the lowest few there, each with the symmetry that it nearly had, and the best once more with no symmetry and a bond stretched. That search was repeated in a cell of 40 atoms, where free electrons cost more, and its best form, if new, was tried too. The lowest, and up to five others that might be lower at this concentration, were then relaxed in this cell. A form with less symmetry is taken only if it's lower by about 0.03 eV. In r²SCAN, a dopant whose valence differs from the replaced atom's began with a moment, and unless one is given lost it, or was lower without it. A hybrid's own relaxation, which wasn't run, might trap a carrier that this leaves free. On a k-mesh of 5×5×5, through Γ, the best form's forces were large, so it was relaxed again there. The other forms' energies are from before that, on the first mesh.", "known_error": "The search can miss a lower form for a dopant with two or more spare electrons. ", "site": "In 8b, beside 6 O", "point_group": "-3", "keeps_the_site's_symmetry": true, "dopant's_move_ang": 0.0, "bonds_ang": ["O 2.123", "O 2.123", "O 2.123", "O 2.123", "O 2.123", "O 2.123"], "moment_bohr_magnetons": 2.81, "the_replaced_atom's_bonds_ang": ["O 2.183", "O 2.183", "O 2.183", "O 2.183", "O 2.183", "O 2.183"], "atoms_near_the_dopant_ang": ["Mo 0.000 0.000 0.000", "O 0.941 -1.379 -1.312", "O -0.941 1.379 1.311", "O -1.311 0.941 -1.379", "O 1.312 -0.941 1.379", "O -1.379 -1.311 0.941", "O 1.379 1.312 -0.941", "In 2.195 0.013 -2.539", "In -2.195 -0.013 2.539", "In -2.539 2.195 0.013", "In 2.539 -2.195 -0.013", "In 0.013 -2.539 2.195", "In -0.013 2.539 -2.195", "In 2.871 0.004 2.526", "In -2.871 -0.004 -2.526", "In 2.526 2.871 0.004", "In -2.526 -2.871 -0.004", "In 0.004 2.526 2.871", "In -0.004 -2.526 -2.871", "O -0.965 -3.656 -1.344", "O 0.964 3.656 1.344", "O -1.344 -0.964 -3.656", "O 1.345 0.964 3.656", "O -3.656 -1.344 -0.964", "O 3.656 1.344 0.965", "O -0.973 -1.436 3.738", "O -3.738 0.973 1.436", "O -1.436 3.738 -0.973", "O 0.973 1.436 -3.738", "O 3.738 -0.973 -1.436", "O 1.436 -3.738 0.973"], "other_forms": [{"energy_over_it_eV": 0.22, "site": "In 24d, beside 6 O", "point_group": "2", "keeps_the_site's_symmetry": true, "dopant's_move_ang": 0.04, "bonds_ang": ["O 2.013", "O 2.013", "O 2.019", "O 2.019", "O 2.175", "O 2.175"], "moment_bohr_magnetons": 2.04}], "notes": ["Another site or form lies close, and the other methods might prefer it."]}, "lattice_strain": {"method": "r²SCAN in VASP 6.6.1 (our patched build): the doped cell's stress, less the undoped cell's and corrected for the plane waves' cutoff and the forces left on its atoms, over the host's stiffness. This is the strain that would free the cell, to first order, averaged over the dopant's orientations. It includes the free carriers' own effect. The bands below are at the undoped lattice, and the gap's further change is the undoped host's under this strain, in r²SCAN.", "known_error": "Against measured lattices, for 17 dopants in Si, Ge, diamond, GaAs, GaSb and two oxides, the median error in the strain over the dopants' density was 0.25 Å³, or 9%, with every sign right, which passed our check. In those oxides, Nb's in SrTiO₃ was 1% too large, and Sn's in In₂O₃ 37% too small. It has no layered host. ", "mean_linear_strain_percent": -0.094, "linear_strain_over_the_dopants'_density_ang3": -0.49, "gap's_further_change_eV": 0.016}, "bands": {"method": "Each method is a self-consistent run in VASP 6.6.1 (our patched build) on the structure above, with a Gaussian smearing of 0.08 eV and no spin–orbit coupling. Our own script unfolds its orbitals by projecting them on the host's Bloch states. A doped cell's band edge is where most of the weight of the host's edge state has gone, so the dopant's own states may lie in the gap beyond it. Where the dopant splits degenerate states, an edge or valley is the mean of those that fold onto one k-point of the cell. Changes are from the same cell with no dopant, and an edge's own shift is against the mean potential at the cores of the host's atoms beyond the dopant's neighbours. A share on an atom is that of the weight within all the atoms' spheres. Carriers count as free where over half of their orbital (or 35%, if that gives a whole number of them) lies on the host's few states nearest the edge, or nearly all on its nearest dozen, and the edge itself holds some. Two filled orbitals that share one such state evenly count as one. The plane waves reach 430 eV, with the PAW files In_d_GW, Mo_sv and O_GW. The undoped host's Fermi surface for that many carriers comes from fine k-meshes of its primitive cell, in the same method, at 0 K, and gives the rigid bands' values. The unfolded band's shift and slope at one pair of k-points then give the values with the dopant, and those with the same carriers in a uniform background in its place. Those points lie away from the array's Bragg planes, on HSE06's surface for the nearest of 0.5, 1, 2 or 3 carriers in the cell. An ordered array also slows an orbital just by mixing in the host's states that it folds nearby, as a random alloy wouldn't. So the slope is divided by that which the same mixture of up to 14 of the nearest would have in the rigid bands. The Fermi level and the edges keep the array's repulsion between those states, except among nearly level ones, whose mean is taken. The optical mass is ne²/ε₀ωp², with ωp unscreened, so a measured plasma edge lies lower by about √ε∞. It has no enhancement by phonons. None of these functionals has the carriers' dynamical screening, which narrows a real doped crystal's gap, and only the hybrid has part of their exchange. The absorption edge is the lowest vertical transition that the carriers don't block, whether or not it's allowed, with no excitons or band tails. The band that holds no carriers is taken to shift as its edge does. Levels are from the doped cell's valence edge, and their ranges are over the k-points that were run. The dopant's own are the states with over a quarter of their weight on it, within the energies that were looked at. For these levels, an edge that isn't well defined is taken as the undoped cell's, aligned by the potential at the cores, or, in a cell with no free carriers or partly filled band, as its lowest empty level, if that is higher.", "known_error": "The masses missed our check against measured plasma energies: for 10 pairs of host and dopant, HSE06's median error was 32%, and the meta-GGAs' 19 to 34%. In HSE06, Mo in In₂O₃ got no mass, and counts as a miss. P in Ge was within 1%, Sn in In₂O₃ about 10% too light, C in GaAs 45% too heavy, and Nb in SrTiO₃ 65% too light. Two labs' masses for Al in ZnO themselves differ by a factor of 1.8. The rise of the absorption edge, or of the Fermi level over the valence edge, missed our check: for 10 donors in oxides and GaN, HSE06's was always above the measured one, by a median of 0.24 eV, or 82%, and the meta-GGAs' by 0.23 to 0.29 eV. It had the right order in 39 of the 41 pairs of one lab's samples that differ by over 0.05 eV. The gap's narrowing by carriers missed our check: for Si in β-Ga₂O₃ and Zn in GaAs, HSE06 gave only about 12% of that inferred from measurements, and the meta-GGAs about 5%. Which of a dopant's carriers are bound, and its own levels, weren't checked against measurements, and one dopant in a cell can't be a mixture of charge states. Mo on 6.25% of In₂O₃'s In sites has no free electrons here in HSE06, though measured Mo-doped films have 2 to 5×10²⁰ cm⁻³. In our tests on F in ZnO and Al in Si, a cutoff of 620 eV with finer grids moved the meta-GGAs' change of gap, Fermi level and mass by at most 1%. For Al in 54 atoms of Si, a finer k-mesh moved HSE06's by 3%, 1% and under 1%. The array's shape matters. For 147 dopants in two shapes of cell, scaled to one concentration, r²SCAN's change of gap differed by a median of 0.012 eV (28% of it), and for one in ten by over 0.04 eV, or more than its own size. Between two shapes of cell, for 120 donors and acceptors in r²SCAN, the dopant's effect on the Fermi level differed by a median of 0.006 eV (2% of its depth), and for one in ten by over 0.04 eV (9%). Its effect on the mass differed by under 4% of the mass for nine in ten. ", "HSE06, a screened hybrid": {"k_mesh": "2×2×2, shifted off Γ", "spin": "It was started with a moment, and the array's moments are all parallel. An edge's level is the two spins' mean.", "outcome": "It gives no free carriers.", "moment_bohr_magnetons": {"cell": 3.0, "in_the_dopant's_sphere": 2.52, "in_its_neighbours'": 0.01}, "undoped_gap_eV": 2.587, "conduction_edge": {"note": "It isn't well defined, since the dopant spreads its weight over levels that lie well apart.", "split_in_the_majority_spin_between": [{"shift_eV": -0.264, "weight_percent": 20}, {"shift_eV": 0.248, "weight_percent": 77}]}, "valence_edge": {"shift_eV": -0.046, "weight_kept_percent": 85, "on_the_dopant_percent": 0.5, "minority_spin_over_majority_eV": 0.036}, "gap_between_the_cell's_filled_and_empty_bands_at_the_k_points_run_eV": 0.32, "conduction_band_at_the_level_that_one_electron_for_each_dopant_would_reach": {"slope_over_the_undoped_band's": 0.97, "with_only_the_seven_nearest_put_down_to_the_array": 0.97, "with_the_array's_own_slowing": 0.94, "weight_kept_percent": 95, "on_the_dopant_percent": 1.9, "mostly_in_its_shell": "d", "on_the_replaced_atom_when_undoped_percent": 3.4}, "impurity_bands_in_the_gap": [{"spin": "majority", "mean_eV": 2.46, "range_eV": [2.36, 2.51], "filled_percent": 100, "on_the_dopant_percent": 78, "on_its_neighbours_percent": 11, "can_hold_electrons": 3}], "dopant's_own_levels": [{"shell": "d", "lies": "in the gap", "spin": "majority", "mean_eV": 2.46, "range_eV": [2.36, 2.51], "filled_percent": 100, "on_the_dopant_percent": 78}], "energies_looked_at_eV": [-1.1, 6.3]}, "r²SCAN, a meta-GGA": {"k_mesh": "5×5×5, through Γ", "spin": "It was started with a moment, and the array's moments are all parallel. An edge's level is the two spins' mean.", "outcome": "States that aren't host-like lie at the Fermi level and pin it, so each dopant gives about 0.11 free electrons to the host's conduction band, or 2.1×10²⁰ cm⁻³. That is our estimate of what the band holds once it has one Fermi level with those states, whose own levels are held fixed. The run's coarse k-mesh counts 0.14. It's more sensitive still to the dopant's bonds, which are r²SCAN's in every method. ", "moment_bohr_magnetons": {"cell": 2.81, "in_the_dopant's_sphere": 2.35, "in_its_neighbours'": 0.03}, "undoped_gap_eV": 1.647, "gap_change_eV": 0.2, "conduction_edge": {"shift_eV": 0.133, "weight_kept_percent": 88, "on_the_dopant_percent": 5.6, "split_in_the_majority_spin_between": [{"shift_eV": 0.088, "weight_percent": 88}, {"shift_eV": 0.581, "weight_percent": 9}], "minority_spin_over_majority_eV": 0.092}, "valence_edge": {"shift_eV": -0.066, "weight_kept_percent": 85, "on_the_dopant_percent": 0.5, "minority_spin_over_majority_eV": 0.029}, "free_electrons": {"with_the_dopant": {"fermi_level_above_the_conduction_edge_eV": 0.528, "fermi_level_above_the_valence_edge_eV": 2.375, "absorption_edge's_rise_eV": 0.713}, "undoped_with_rigid_bands": {"fermi_level_above_the_conduction_edge_eV": 0.537, "absorption_edge's_rise_eV": 0.537, "optical_mass_in_electron_masses": 0.281, "unscreened_plasma_energy_eV": 1.02, "states_at_the_fermi_level_per_eV_cm3": 6.9e+20}, "rigid_bands'_change_with_spin_orbit_coupling": {"fermi_level's_depth_eV": -0.001, "optical_mass_percent": 0}}, "conduction_band_at_the_level_that_0.5_electrons_for_each_dopant_would_reach": {"slope_over_the_undoped_band's": 0.95, "with_only_the_seven_nearest_put_down_to_the_array": 0.95, "with_the_array's_own_slowing": 0.93, "weight_kept_percent": 93, "on_the_dopant_percent": 3.8, "mostly_in_its_shell": "d", "on_the_replaced_atom_when_undoped_percent": 3.7}, "dopant's_own_levels": [{"shell": "d", "lies": "in the conduction band", "spin": "majority", "mean_eV": 2.27, "range_eV": [2.1, 2.36], "filled_percent": 95, "on_the_dopant_percent": 76}, {"shell": "d", "lies": "in the conduction band", "spin": "minority", "mean_eV": 5.02, "range_eV": [4.47, 5.64], "filled_percent": 0, "on_the_dopant_percent": 60}], "energies_looked_at_eV": [-1.1, 5.3], "notes": ["The sampled k-points lie too far beyond this Fermi surface to give a mass with the dopant."]}, "TASK, a meta-GGA made for band gaps": {"k_mesh": "5×5×5, through Γ", "spin": "It was started with a moment, and the array's moments are all parallel. An edge's level is the two spins' mean.", "outcome": "It gives no free carriers.", "moment_bohr_magnetons": {"cell": 2.99, "in_the_dopant's_sphere": 2.62, "in_its_neighbours'": -0.11}, "undoped_gap_eV": 2.665, "conduction_edge": {"note": "It isn't well defined, since the dopant spreads its weight over levels that lie well apart.", "split_in_the_majority_spin_between": [{"shift_eV": -0.223, "weight_percent": 22}, {"shift_eV": 0.209, "weight_percent": 76}]}, "valence_edge": {"shift_eV": -0.047, "weight_kept_percent": 85, "on_the_dopant_percent": 0.5, "minority_spin_over_majority_eV": 0.019}, "gap_between_the_cell's_filled_and_empty_bands_at_the_k_points_run_eV": 0.162, "conduction_band_at_the_level_that_one_electron_for_each_dopant_would_reach": {"slope_over_the_undoped_band's": 0.97, "with_only_the_seven_nearest_put_down_to_the_array": 0.97, "with_the_array's_own_slowing": 0.94, "weight_kept_percent": 95, "on_the_dopant_percent": 2.0, "mostly_in_its_shell": "d", "on_the_replaced_atom_when_undoped_percent": 3.4}, "impurity_bands_in_the_gap": [{"spin": "majority", "mean_eV": 2.66, "range_eV": [2.48, 2.76], "filled_percent": 100, "on_the_dopant_percent": 79, "on_its_neighbours_percent": 11, "can_hold_electrons": 3}], "dopant's_own_levels": [{"shell": "d", "lies": "in the gap", "spin": "majority", "mean_eV": 2.66, "range_eV": [2.48, 2.76], "filled_percent": 100, "on_the_dopant_percent": 79}, {"shell": "d", "lies": "in the conduction band", "spin": "minority", "mean_eV": 6.33, "range_eV": [5.93, 7.29], "filled_percent": 0, "on_the_dopant_percent": 57}], "energies_looked_at_eV": [-1.2, 6.4]}, "LAK, a meta-GGA made for gaps and bonding": {"k_mesh": "5×5×5, through Γ", "spin": "It was started with a moment, and the array's moments are all parallel. An edge's level is the two spins' mean.", "outcome": "States that aren't host-like lie at the Fermi level and pin it, so each dopant gives about 0.06 free electrons to the host's conduction band, or 1.1×10²⁰ cm⁻³. That is our estimate of what the band holds once it has one Fermi level with those states, whose own levels are held fixed. The run's coarse k-mesh counts 0.03. It's more sensitive still to the dopant's bonds, which are r²SCAN's in every method. ", "moment_bohr_magnetons": {"cell": 2.96, "in_the_dopant's_sphere": 2.46, "in_its_neighbours'": 0.07}, "undoped_gap_eV": 1.915, "gap_change_eV": 0.179, "conduction_edge": {"shift_eV": 0.131, "weight_kept_percent": 77, "on_the_dopant_percent": 11.0, "split_in_the_majority_spin_between": [{"shift_eV": 0.07, "weight_percent": 77}, {"shift_eV": 0.451, "weight_percent": 20}], "minority_spin_over_majority_eV": 0.122}, "valence_edge": {"shift_eV": -0.048, "weight_kept_percent": 85, "on_the_dopant_percent": 0.5, "minority_spin_over_majority_eV": 0.032}, "free_electrons": {"with_the_dopant": {"fermi_level_above_the_conduction_edge_eV": 0.351, "fermi_level_above_the_valence_edge_eV": 2.446, "absorption_edge's_rise_eV": 0.512}, "undoped_with_rigid_bands": {"fermi_level_above_the_conduction_edge_eV": 0.359, "absorption_edge's_rise_eV": 0.356, "optical_mass_in_electron_masses": 0.266, "unscreened_plasma_energy_eV": 0.771, "states_at_the_fermi_level_per_eV_cm3": 5.3e+20}}, "conduction_band_at_the_level_that_one_electron_for_each_dopant_would_reach": {"slope_over_the_undoped_band's": 0.96, "with_only_the_seven_nearest_put_down_to_the_array": 0.96, "with_the_array's_own_slowing": 0.94, "weight_kept_percent": 95, "on_the_dopant_percent": 2.5, "mostly_in_its_shell": "d", "on_the_replaced_atom_when_undoped_percent": 3.5}, "dopant's_own_levels": [{"shell": "d", "lies": "in the conduction band", "spin": "majority", "mean_eV": 2.35, "range_eV": [2.23, 2.43], "filled_percent": 99, "on_the_dopant_percent": 78}, {"shell": "d", "lies": "in the conduction band", "spin": "minority", "mean_eV": 5.53, "range_eV": [5.14, 6.07], "filled_percent": 0, "on_the_dopant_percent": 58}], "energies_looked_at_eV": [-1.1, 5.6], "notes": ["The sampled k-points lie too far beyond this Fermi surface to give a mass with the dopant."]}, "agreement": "The methods disagree on the number of free carriers. At the undoped lattice the gap widens in r²SCAN and LAK."}, "run_times": ["PBEsol relaxation of a doped cell in VASP, 14 runs (80 atoms): 547 to 2,216 s each on 16 vCPUs (AMD EPYC, Intel Xeon).", "r²SCAN relaxation of a doped cell in VASP, 14 runs (40 to 80 atoms): 1,010 to 10,138 s each on 32 vCPUs (AMD EPYC, Intel Xeon).", "PBEsol relaxation of a doped cell in VASP, 14 runs (40 atoms): 225 to 619 s each on 8 vCPUs (AMD EPYC, Intel Xeon).", "r²SCAN relaxation of a doped cell in VASP, 3 runs (40 atoms): 748 to 1,659 s each on 16 vCPUs (Intel Xeon).", "r²SCAN stress of the doped cell in VASP, 2 runs (40 atoms): 1,451 to 1,525 s each on 32 vCPUs (AMD EPYC).", "r²SCAN stress of the undoped cell in VASP (40 atoms): 1,062 s on 16 vCPUs (AMD EPYC).", "r²SCAN bands of the doped cell in VASP (40 atoms): 1,681 s on 32 vCPUs (AMD EPYC).", "r²SCAN bands of the undoped cell in VASP (40 atoms): 508 s on 32 vCPUs (AMD EPYC).", "TASK bands of the doped cell in VASP (40 atoms): 2,101 s on 32 vCPUs (AMD EPYC).", "TASK bands of the undoped cell in VASP (40 atoms): 788 s on 16 vCPUs (AMD EPYC).", "LAK bands of the doped cell in VASP (40 atoms): 2,370 s on 32 vCPUs (AMD EPYC).", "LAK bands of the undoped cell in VASP (40 atoms): 787 s on 16 vCPUs (AMD EPYC).", "HSE06 bands of the doped cell in VASP (40 atoms): 3,832 s on 32 vCPUs (AMD EPYC).", "HSE06 bands of the undoped cell in VASP (40 atoms): 1,181 s on 32 vCPUs (AMD EPYC)."]}